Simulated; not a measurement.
{"formula": "AgHg2BSe4", "space_group": "I-4", "property": "Pockels effect", "method": {"name": "r²SCAN perturbation theory for χ⁽²⁾, the Raman tensors and the Born charges, and r²SCAN+rVV10 finite displacements for the vibrations at Γ, in a clamped cell at 0 K and at low optical frequency", "program": "The DFT code, with our own scripts for combining those by Veithen, Gonze and Ghosez's formula", "known_error": "The error of these figures isn't known, since our tests against measurement counted no such run."}, "notes": ["The remaining notes are on the crystal's structure and ground state.", "r²SCAN+rVV10 puts Cu's and Ag's filled d levels too high, so such a compound's gap is typically 0.6 to 1.1 eV too narrow, and can close.", "With spin–orbit coupling a gap in r²SCAN+rVV10 is usually too narrow, so it needn't be nearer the real one than the gap without."], "caution": "Some of these results are doubtful; see the notes after them.", "values": {"largest_r_pm_per_V": null, "largest_n3r_pm_per_V": null, "largest_n3r_over_the_permittivity_along_the_field_pm_per_V": null}, "structure": {"cell": {"a": 5.777, "c": 11.376}, "sites": [["Ag", "2a", 0, 0, 0], ["Hg", "2b", 0, 0, 0.5], ["Hg", "2c", 0, 0.5, 0.25], ["B", "2d", 0, 0.5, 0.75], ["Se", "8g", 0.1994, 0.2916, 0.8583]], "relaxed_in": "r²SCAN+rVV10", "starting_structure": "a calculated one from the Alexandria database"}, "ground_state": {"method": "r²SCAN+rVV10", "program": "dft", "energy_above_hull_meV_per_atom": 49, "magnetic_order": "none"}, "notes_on_the_results": {"notes": ["This run failed a check, so its figures are only in these notes, as calculated, and aren't given as values. In r²SCAN+rVV10 the gap is only 0.10 eV, under our limit of 0.3 eV, below which a response of third order may be far off. In r²SCAN+rVV10 the least direct gap is only 0.10 eV, under our limit of 0.7 eV, below which a response of third order depends strongly on the gap, and may not be converged. In r²SCAN+rVV10 the least direct gap is only 0.10 eV, under our limit of 0.3 eV, below which the response to a field may not be converged. A polar vibration, at 5 cm⁻¹, is too near zero to tell whether the crystal would distort, since for such a vibration a real frequency under 20 cm⁻¹ can't be told from an imaginary one. That vibration's kinetic energy is 69% Hg, 19% Se and 12% Ag. The polar vibrations' springs are so weak, above all that of the one at 5 cm⁻¹, that an error of 0.06 eV/Å² in the force constants could change the result by more than a quarter.", "The electrons' response keeps r²SCAN's own gap, which is about 0.1 eV on its k-mesh, though a mesh can miss the band edges. The cell is clamped, as above its acoustic resonances, so the part that a piezoelectric strain adds is left out.", "r in pm/V, with its electrons' and its ions' parts in brackets, and x, y and z along a, b and c: r₅₁ = −22.8 (+7.32, −30.2), r₁₃ = +5.44 (+5.57, −0.13), r₆₃ = +5.03 (−1.20, +6.23), r₄₁ = +4.51 (−1.58, +6.10), and symmetry gives the rest.", "The largest coefficient for any polarisation of the light and direction of the field is 23.6 pm/V, for light polarised at θ = 46° from z and φ = 21° from x, and a field at θ = 81° from z and φ = 147° from x. The clamped permittivity along that field is 32.1.", "Of that coefficient, taken as positive, the electrons give −7.12 pm/V and the ions +30.7. The ions' largest part comes from the vibration at 5 cm⁻¹ (+32.0 pm/V, with its kinetic energy 69% on Hg, 19% on Se and 12% on Ag). With the force constants stiffer by an assumed error of 0.06 eV/Å², the largest r would be about −3.33 pm/V. With them as much softer, it could change far more.", "The electrons' refractive index n at low frequency is 3.728 for light polarised across c and 3.252 along it. A field E changes the refractive index n by −n³rE/2.", "The product n³r reaches 1009 pm/V, for about the same light and field as r.", "The ratio of n³r to the clamped permittivity along the field reaches 33.1 pm/V, for light polarised at θ = 55° from z and φ = 22° from x, and a field at θ = 52° from z and φ = 147° from x. There n is 3.550, the clamped permittivity is 27.5, and r is 20.3 pm/V, of which the electrons give −4.25 pm/V and the ions +24.6. The ions' largest part comes from the vibration at 5 cm⁻¹ (+24.1 pm/V, with its kinetic energy 69% on Hg, 19% on Se and 12% on Ag). With the force constants stiffer by an assumed error of 0.06 eV/Å², the r in the largest n³r over the permittivity would be about 0.01 pm/V. With them as much softer, it could change far more.", "Spin–orbit coupling, which this response leaves out, closes the crystal's calculated gap, and if it closes the real one these values don't hold."]}, "run_times": {"this_property": ["r²SCAN DFPT Raman tensors and χ⁽²⁾ with their ground state (8 atoms, 4×4×4 k-mesh, 8×8×8 k-mesh for the density and further k-points of its own for the field's response): 16 min on 16 vCPUs (AMD EPYC).", "r²SCAN+rVV10 finite-difference Γ-point phonons with their ground state, 2 runs (8 atoms): 1.8 min (200 k-points) and 7.2 min (800 k-points) on 16 vCPUs (AMD EPYC).", "r²SCAN DFPT permittivity and Born charges with their ground state (8 atoms, 200 k-points, 600-point k-mesh for the density and further k-points of its own for the field's response): 2.1 min on 16 vCPUs (AMD EPYC).", "Together these used 7.2 vCPU-hours."]}}